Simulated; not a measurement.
{"formula": "ScCu2", "space_group": "I4/mmm", "property": "relaxed structure and ground state", "method": {"name": "r²SCAN+D4", "program": "dft", "in_general": "The crystal is relaxed with density functional theory in a plane-wave PAW code, using r²SCAN+D4, with spin. That is r²SCAN, a meta-GGA functional, with the D4 correction for dispersion forces. DFT starts from a learned potential's guess (PET-MAD or PET-OMat) where that lies near the starting structure, and from the starting structure too where the guess goes far. A few collinear magnetic orders are tried wherever a moment survives, and the relaxation keeps the starting symmetry unless such an order lowers it. All this is at 0 K, for perfectly ordered crystals, without zero-point energy, spin–orbit coupling or a Hubbard U. D4 adds an attraction between pairs of atoms, whose strength goes by their elements, their numbers of neighbours and their estimated charges, and a term for triples. For many elements the pairs' strength can change abruptly with the number of neighbours, which put steps of up to 40 meV per atom in the energies of their measured crystals as we scaled the cells. Such steps turned up with Be, Na, Mg, K, Ca, Cr, Mn, Fe, Co, Ni, Rb, Sr, Tc, Ru, Pd, In, Sn, Cs, Ba, Eu, Re, Os, Tl and Pb, though seldom with some of them. Smaller ones, of up to about 7 meV per atom, also turned up with some of the other elements, most often Mo and W."}, "structure": {"cell": {"a": 3.254, "c": 8.298}, "sites": [["Sc", "2a", 0, 0, 0], ["Cu", "4e", 0, 0, 0.3253]], "relaxed_in": "r²SCAN+D4", "starting_structure": "a calculated one from the Materials Project", "before_relaxation": {"space_group": "I4/mmm", "cell": {"a": 3.276, "c": 8.326}, "sites": [["Sc", "2a", 0, 0, 0], ["Cu", "4e", 0, 0, 0.3262]]}}, "values": {"volume_Å3_per_atom": 14.64, "density_g_per_cm3": 6.5, "formation_energy_eV_per_atom": -0.232, "band_gap_eV": 0.0, "magnetic_order": "none"}, "notes_on_the_results": {"notes": ["Relaxed ScCu₂: space group I4/mmm, 3 atoms in the primitive cell, 14.64 Å³ per atom, 6.50 g/cm³", "Neighbours: Sc has 10 Cu (2 at 2.70 and 8 at 2.72 Å) and 4 Sc at 3.25 Å. Cu has 5 Cu (4 at 2.62 and 1 at 2.90 Å) and 5 Sc (1 at 2.70 and 4 at 2.72 Å).", "Formation energy: −0.232 eV per atom, from hcp Sc (space group P6_3/mmc, ferromagnetic in r²SCAN+D4, unlike the real metal; the moments lower it by about 40 meV per atom) and fcc Cu (space group Fm-3m).", "Magnetism: no moments. No lower state came from starting with parallel spins.", "Band gap (r²SCAN+D4): none, so it is a metal. The density of states at the Fermi level, averaged over about 0.1 eV, is 0.36 per eV per atom."]}, "run_times": {"this_calculation": ["r²SCAN+D4 single point, 4 runs (3 atoms): from 3 s (200 k-points, spin-polarised) to 4 s (864 k-points, spin-polarised, light settings) on 4 vCPUs (AMD EPYC), summing to 14 s.", "r²SCAN+D4 relaxation (3 atoms, 864 k-points, 5 steps): 5 s on 4 vCPUs (AMD EPYC).", "r²SCAN+D4 relaxation (3 atoms, 4,800 k-points, 5 steps): 13 s on 16 vCPUs (AMD EPYC).", "r²SCAN+D4 single point with band energies (3 atoms, 972 k-points, bands at 387 k-points): 6 s on 4 vCPUs (AMD EPYC).", "Together these used 5.1 vCPU-minutes."]}}